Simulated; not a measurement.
{"formula": "InPuCl5", "space_group": "C2/c", "property": "effective masses", "method": {"name": "r²SCAN+rVV10 without spin–orbit coupling or phonons, as the bare bands' conductivity masses, averaged over each edge's carriers at 300 K", "program": "The DFT code and BoltzTraP2 26.3.1"}, "notes": ["A carrier's mass is the harmonic mean over directions.", "The distance to the next band is the least at one k-point, among the states within 0.1 eV of the edge.", "A density-of-states mass is that of one band with both spins which would hold as many carriers.", "The moments are held in their order, which a real crystal may have lost at 300 K. Another order, even of nearly the same energy, can halve or double a heavy mass.", "Values are capped at 50 mₑ. A heavier mass is only rough, and the interpolation's noise can make it far too light.", "In reality an actinide's 5f bands are much changed by spin–orbit coupling and by correlation, which are left out, so the figures for any edge that is made of them are only a rough guide.", "Coordinates of k are in the reciprocal axes of the conventional cell.", "The remaining notes are on the crystal's structure and ground state.", "A partly filled 5f shell has several states in r²SCAN, and a calculation can end in one that is up to 0.1 eV per atom above the lowest, with another gap and another ranking of the magnetic orders.", "r²SCAN puts the filled 5f levels of plutonium too high and the empty ones too low, so the real gap may be much wider than r²SCAN's, as it was by 1.5 to 2 eV in our tests of three dioxides.", "r²SCAN+rVV10 can choose the wrong magnetic order, or give one to a crystal that really has none."], "caution": "Some of these results are doubtful; see the notes after them.", "values": {"electron_mass_mₑ": 12, "electron_masses_by_direction_mₑ": {"along b": 7.1, "at 11° from c": 12, "at 11° from the normal to the bc plane": "over 50"}, "electron_density_of_states_mass_mₑ": 8.5, "effective_density_of_conduction_states_at_300_K_per_cm3": 6.2e+20, "conduction_bottom_at": "zone-boundary point k = (0.5, 0.5, 0)", "distance_to_the_next_conduction_band_of_its_spin_eV": 0.0, "distance_to_the_conduction_bottom_of_the_other_spin_eV": 1.18, "hole_mass_mₑ": 4.6, "hole_masses_by_direction_mₑ": {"at 3° from the normal to the ab plane": 2.6, "at 3° from a": 7.0, "along b": 8.2}, "hole_density_of_states_mass_mₑ": 3.9, "effective_density_of_valence_states_at_300_K_per_cm3": 1.9e+20, "valence_top_at": "zone-boundary point k = (1, 0, 0)", "distance_to_the_next_valence_band_of_its_spin_eV": 0.09, "distance_to_the_valence_top_of_the_other_spin_eV": 0.07}, "structure": {"cell": {"a": 11.335, "b": 7.364, "c": 10.837, "beta": 114.13}, "sites": [["In", "4e", 0, 0.4948, 0.25], ["Pu", "4a", 0, 0, 0], ["Cl", "4e", 0, 0.0422, 0.25], ["Cl", "8f", 0.1102, 0.3116, 1.0269], ["Cl", "8f", 0.2128, 0.1645, 0.6271]], "relaxed_in": "r²SCAN+rVV10", "starting_structure": "a guess, made by putting other elements into a known structure and scaling its cell"}, "ground_state": {"method": "r²SCAN+rVV10", "program": "dft", "energy_above_hull_meV_per_atom": 226, "magnetic_order": "ferromagnetic", "kind_of_order_is_decided_in_this_method": false}, "notes_on_the_results": {"notes": ["Electrons, whose edge lies at the zone-boundary point k = (0.5, 0.5, 0): 7.06 mₑ along b, 11.6 at 11° from c and 55 at 11° from the normal to the bc plane, with a harmonic mean of 12.2. Their density-of-states mass, that of one band with both spins which would hold as many carriers as all their valleys do, is 8.52 mₑ. At the edge's own wavevector, the next band of its spin lies 0.11 eV higher. Among the states within 0.1 eV of the edge, that vertical distance falls to zero. The other spin's edge lies about 1.18 eV higher.", "The gap of these bands, 0.49 eV, is well under HSE06's, 1.36, so their edges may be other states than the real ones, or have other shapes.", "The remaining notes are on the crystal's structure and ground state.", "The crystal's relaxation moved far from the starting structure.", "Started from a learned potential's guess instead, DFT relaxes the crystal into another form, with space group P-1 and 29.06 Å³ per atom, which is 24 meV per atom lower, and which the energy above the hull doesn't count.", "The ground state's moments on plutonium are the spins alone, without the orbital moments that spin–orbit coupling brings. The real moments on plutonium, and their order, may be quite different, or they may vanish.", "The magnetic order is undecided, since the lowest states are too close to rank with confidence."], "on_the_method": {"known_error": "We have no test on magnets or on bands as narrow as its electrons' and holes', whose masses depend strongly on the functional, and whose real carriers often hop as small polarons."}}, "run_times": {"this_property": ["r²SCAN+rVV10 single point with band energies, 7 runs (14 atoms, 128 k-points, spin-polarised): from 92 s to 3.4 min (both of those: bands at 320 k-points) on 16 vCPUs, summing to 17 min.", "BoltzTraP2, band interpolation and Boltzmann transport (14 atoms, 8 bands, 453 irreducible k-points): 18 s on 4 vCPUs (Intel Xeon).", "Together these used 4.5 vCPU-hours."]}}